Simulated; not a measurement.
{"formula": "Mg4Te3S", "space_group": "Pmn2_1", "property": "point defect", "of": {"defect": "F on Te's site", "site": ["Te", "2a", 0, 0.1581, 0.6114]}, "method": {"name": "HSE06 supercell at one k-point, with the atoms held where r²SCAN+rVV10 left them after a search in PBEsol, and corrected for its size", "program": "VASP 6.6.1, with our DFT code for the band gap and the permittivities, and pydefect 0.10.1 for the correction", "known_error": "Twenty donors' levels were 0.13 eV from measured ones on average, but the eight deeper than 0.1 eV were 0.3 off and the worst 1.2."}, "notes": ["Charges from +1 to −3 were calculated, in a supercell of 48 atoms whose images lie 10.5 Å apart. There, at one mean-value k-point, away from Γ, VASP relaxed 22 defect structures with PBEsol, and then, with r²SCAN+rVV10, the best at each charge that the defect held. A relaxation stops, often at its first step in the second functional, once it is predicted to gain under 4 meV more in the first or 8 meV in the second, and that gain is counted. One that runs out of steps may have up to 50 meV left. The size correction (after Kumagai and Oba) uses a static permittivity of 7.1 to 7.6 by axis. Of two sites it is on the one that is lowest at a charge of +1, by 0.66 eV in PBEsol. Its other charges were started only there, and on another site its levels may differ.", "Only the nearest neighbours are listed, so longer bonds may be left out.", "The remaining notes are on the crystal's structure and ground state.", "The gap in r²SCAN+rVV10 is typically 20 to 30% too narrow, by our tests.", "With spin–orbit coupling a gap in r²SCAN+rVV10 is usually too narrow, so it needn't be nearer the real one than the gap without."], "caution": "Some of these results are doubtful; see the notes after them.", "values": {"host_band_gap_eV": 3.34, "stable_charges": [1, -1], "further_charges_may_be_stable": true, "transition_levels": [{"charges": "+1/-1", "above_valence_band_eV": 2.5, "below_conduction_band_eV": 0.83}]}, "structure": {"cell": {"a": 8.837, "b": 7.648, "c": 7.172}, "sites": [["Mg", "2a", 0, 0.1335, 0], ["Mg", "2a", 0, 0.8259, 0.4546], ["Mg", "4b", 0.2308, 0.6783, 0.0009], ["Te", "2a", 0, 0.1581, 0.6114], ["Te", "4b", 0.2481, 0.3301, 0.1127], ["S", "2a", 0, 0.8285, 0.1112]], "relaxed_in": "r²SCAN+rVV10", "starting_structure": "a calculated one from the Alexandria database"}, "ground_state": {"method": "r²SCAN+rVV10", "program": "our DFT code", "energy_above_hull_meV_per_atom": 28, "magnetic_order": "none"}, "notes_on_the_results": {"notes": ["VASP then ran HSE06 on three of the defect's structures and on the perfect cell, with the atoms held. Those are the states that were stable in r²SCAN or might become so, and the hybrid hasn't tested any other charge. The valence-band top is the perfect cell's highest level, moved by r²SCAN's step from its k-point to the true top, and the gap of 3.3 eV is HSE06's by our DFT code. These values leave out spin–orbit coupling, which narrows the ground state's gap by 0.18 eV.", "As the Fermi level rises through the gap, the defect's charge goes from +1 to −1. (+1/−1) lies 2.50 eV above the valence-band top and 0.83 eV below the conduction-band bottom. It takes more than one electron at once, but there the charge 0 lies 0.05 eV higher, so near that a negative U isn't shown.", "Counting from the valence-band top, the study from r²SCAN+rVV10's energies, in the same gap, has (+1/0) at 2.41 eV; (0/−1) at 2.48 eV.", "At a charge of +1, it has 2 Mg at 1.94 Å, where Te had 4 Mg at 2.79 Å (of which 2 Mg are now 4.00 to 4.18 Å away), and lies 0.9 Å off the site, and 2 Mg atoms have moved 0.7 to 0.8 Å away from the defect's site. At a charge of −1, it has 2 Mg at 1.88 to 1.92 Å, where Te had 4 Mg at 2.79 Å (of which 2 Mg are now 3.46 to 3.59 Å away), and lies 1.6 Å off the site, and 3 Mg atoms have moved 0.7 to 0.8 Å towards the defect's site.", "HSE06 often makes so wide a gap too narrow, by a few tenths of an eV or, in the widest, by over 2 eV, so levels may lie further from one edge or both than is given, and one just inside the true gap may be missed.", "The remaining notes are on the crystal's structure and ground state.", "Learned potentials relaxed some other structures of this formula and put them higher, and DFT didn't calculate them, so one may still be lower."]}, "run_times": {"this_property": ["Our DFT code, r²SCAN single point, 2 runs (16 atoms): 15 s (24 k-points) and 38 s (96 k-points) on 4 vCPUs (AMD EPYC).", "Our DFT code, r²SCAN single point with band energies (16 atoms, 24 k-points, bands at 57 k-points): 16 s on 16 vCPUs (AMD EPYC).", "Our DFT code, r²SCAN single point with band energies, 2 runs (16 atoms): 25 s (24 k-points, bands at 11 k-points) and 28 s (54 k-points, bands at 4 k-points) on 4 vCPUs (AMD EPYC).", "Our DFT code, HSE06 single point with band energies (16 atoms, 3×3×3 k-mesh, bands at 3 k-points): 2.4 min on 16 vCPUs (AMD EPYC).", "Our DFT code, r²SCAN DFPT Γ-point phonons, permittivity and Born charges with their ground state (16 atoms, 24 k-points, further k-points of its own for the field's response): 1.7 min on 16 vCPUs (AMD EPYC).", "pydefect, finite-size charge corrections, 25 runs: 2 to 4 s each on 4 vCPUs (AMD EPYC), summing to 64 s.", "Its runs, timed or not, include those on the perfect crystal, and the semilocal search for the defect's structures."]}}